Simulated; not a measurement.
{"formula": "Mg14NiAlO16", "space_group": "Pmmm", "property": "orbital make-up of the electronic states", "method": {"name": "r²SCAN+U (U = 2.4 eV on Ni), with Löwdin's projections of the states", "program": "our DFT code", "known_error": "In our tests on eleven compounds of Cr to Ni, VASP's U, which acts on other orbitals than our DFT code's, gave the d states 1 to 9 points more of the valence edge, in one made the lowest empty state another band's, and moved the d states' centre up by up to 0.4 eV and the anion's p down by up to 0.6 in the five where those were compared, while another choice of orbitals often changes a share by 10 to 60% of itself."}, "notes": ["Our DFT code projects the states on free atoms' orbitals, made orthogonal by Löwdin's method, and our own script averages over energy, so counts and shares are approximate.", "A shell's centre is the mean energy of the middle 80% of its filled states, over all its element's atoms, and its marks are the means around their 10% and 90% points. Its count includes its share of the bonds, so a formally empty shell has one too.", "What a shell has below the lowest energy that is counted, as in the 2s bands of N, O and F, is left out, so its count can be short.", "Energies are from the valence-band top, and states are counted down to −12 eV. A shell may have gaps between its marks, so its centre is a mean and needn't be a level. Weight in a distant band can pull a mark far out, and the centre too.", "The U lowers the filled states of the shell that it acts on and raises the empty ones, so these figures depend on its size.", "The shares of the highest filled and the lowest empty state are means over any states that are degenerate with them. Those within 0.3 eV can differ, since a flatter band nearby can outweigh that state.", "The remaining notes are on the crystal's structure and ground state.", "In our tests on oxides, the gap in r²SCAN with a U missed measured ones by 0.5 eV on average, and was about as often too wide as too narrow.", "r²SCAN+U can choose the wrong magnetic order, or give one to a crystal that really has none."], "caution": "Some of these results are doubtful; see the notes after them.", "values": {"filled_shells": {"Ni 3d": {"electrons_per_atom": 8.9, "centre_eV": -1.59, "lower_mark_eV": -4.3, "upper_mark_eV": -0.5}, "Al 3p": {"electrons_per_atom": 0.7, "centre_eV": -7.41, "lower_mark_eV": -8.4, "upper_mark_eV": -5.7}, "O 2p": {"electrons_per_atom": 5.5, "centre_eV": -5.63, "lower_mark_eV": -7.7, "upper_mark_eV": -4.3}}, "shares_within_0.3_eV_of_the_valence_band_top_percent": {"Ni 3d": 85, "O 2p": 7, "Al 3p": 1, "the rest": 7}, "shares_within_0.3_eV_of_the_conduction_band_bottom_percent": {"O 2p": 4, "Ni 3d": 3, "the rest": 93}, "shares_of_the_highest_filled_state_percent": {"Ni 3d": 85, "O 2p": 8, "the rest": 6}, "shares_of_the_lowest_empty_state_percent": {"Ni 3d": 4, "O 2p": 1, "the rest": 96}}, "structure": {"cell": {"a": 4.169, "b": 8.341, "c": 8.534}, "sites": [["Mg", "1a", 0, 0, 0], ["Mg", "1c", 0, 0, 0.5], ["Mg", "2o", 0.5, 0.2537, 0], ["Mg", "2p", 0.5, 0.25, 0.5], ["Mg", "2s", 0.5, 0, 0.2481], ["Mg", "2t", 0.5, 0.5, 0.245], ["Mg", "4u", 0, 0.2534, 0.2458], ["Ni", "1e", 0, 0.5, 0], ["Al", "1g", 0, 0.5, 0.5], ["O", "1b", 0.5, 0, 0], ["O", "1d", 0.5, 0, 0.5], ["O", "1f", 0.5, 0.5, 0], ["O", "1h", 0.5, 0.5, 0.5], ["O", "2m", 0, 0.2439, 0], ["O", "2n", 0, 0.2606, 0.5], ["O", "2q", 0, 0, 0.254], ["O", "2r", 0, 0.5, 0.2883], ["O", "4v", 0.5, 0.2512, 0.2504]], "relaxed_in": "r²SCAN+U (U = 2.4 eV on Ni)", "starting_structure": "a calculated one from the Materials Project"}, "ground_state": {"method": "r²SCAN+U", "program": "our DFT code", "energy_above_hull_meV_per_atom": 69, "magnetic_order": "antiferromagnetic"}, "notes_on_the_results": {"notes": ["The rest of the states lies in shells that aren't named, such as most elements' outer s, or in no orbital, as between the atoms. At the conduction-band bottom it is so large that the named shells are a poor description. Most metals' empty p shells aren't projected on, so their neighbours' counts and shares take in part of that weight.", "The remaining notes are on the crystal's structure and ground state.", "The lowest calculated mixture of competing phases rests on the fitted energy of Ni, with which that metal's compounds are usually off by 0.1 eV for each of its atoms, and seldom by over 0.3. Alloys and other metal-rich compounds of Ni are left out in r²SCAN+U, and one of them might lower the mixture.", "The electrons with a U may settle in several states, and this is the lowest that a search found in this cell."]}, "run_times": {"this_property": ["Our DFT code, r²SCAN+U single point with density of states (64 atoms, 4×4×4 k-mesh, 8×8×8 k-mesh for the density of states, spin-polarised): 6.1 min on 16 vCPUs (AMD EPYC)."]}}